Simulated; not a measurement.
{"formula": "Sr3Pd7Au2", "space_group": "R-3m", "property": "relaxed structure and formation energy", "method": {"name": "r²SCAN", "program": "dft", "known_error": "On alloys and other crystals with few anions or none in our tests, it missed measured formation enthalpies by 0.05 eV per atom and volumes by 1.5% on average. Its competing phases and elements may have used any of our builds. Put on one zero, their energies agreed within 0.13 meV per atom in nine of ten, but about one magnetic run in fifty ended in another state."}, "notes": ["A learned potential took the relaxation's first steps, and DFT finished it. No distortion of lower symmetry was looked for, except any that an order of spins or orbitals brings, so the crystal may be unstable against one.", "The values with spin–orbit coupling rest on a further run, with no atom moved. All the others leave it out.", "The hull is built from a list of measured and predicted phases of these elements, in the same method. Most of those were relaxed by a learned potential and then loosely by DFT, which in a few left the potential's cell as it was.", "In our tests the cohesive energies of 22 transition metals missed by 0.4 eV per atom on average, and a compound carries its elements' errors in proportion.", "The states at the Fermi level are averaged over about 0.1 eV.", "A label such as Sr1 counts that element's sites, in the structure's order.", "The formation energy is relative to fcc Sr (ferromagnetic in r²SCAN, unlike the real metal; the moments lower that metal by about 8 meV per Sr atom), fcc Pd (ferromagnetic in r²SCAN, unlike the real metal; the moments lower that metal by about 10 meV per Pd atom) and fcc Au.", "Our list of phases has no other structure of this formula, so none was compared."], "structure": {"cell": {"a": 5.537, "c": 26.962}, "sites": [["Sr", "3a", 0, 0, 0], ["Sr", "6c", 0, 0, 0.1399], ["Pd", "3b", 0, 0, 0.5], ["Pd", "18h", 0.1662, 0.8338, 0.2493], ["Au", "6c", 0, 0, 0.3329]], "relaxed_in": "r²SCAN", "before_relaxation": {"source": "a calculated one from the Alexandria database", "space_group": "R-3m", "cell": {"a": 5.587, "c": 27.287}, "sites": [["Sr", "3a", 0, 0, 0], ["Sr", "6c", 0, 0, 0.1399], ["Pd", "3b", 0, 0, 0.5], ["Pd", "18h", 0.1662, 0.8338, 0.2492], ["Au", "6c", 0, 0, 0.3329]]}}, "values": {"formation_energy_eV_per_atom": -0.61, "energy_above_hull_meV_per_atom": 0, "cohesive_energy_eV_per_atom": 4.02, "band_gap_eV": 0.0, "states_at_fermi_level_per_eV_per_atom": 0.43, "unenhanced_sommerfeld_coefficient_mJ_per_K2_per_mol_of_atoms": 1.01, "density_g_per_cm3": 9.75, "volume_Å3_per_atom": 19.89, "magnetic_order": "none", "formation_energy_with_spin_orbit_eV_per_atom": -0.607, "band_gap_with_spin_orbit_eV": 0.0, "states_at_fermi_level_with_spin_orbit_per_eV_per_atom": 0.43, "dimensions_of_bonding": 3, "is_polar": false, "nearest_neighbours_Å": {"Pd–Pd": 2.75, "Pd–Au": 2.76, "Sr–Pd": 3.15, "Sr–Au": 3.2}, "neighbours": {"Sr1": "6 Au at 3.20 Å, 12 Pd at 3.58 Å and 2 Sr at 3.77 Å", "Sr2": "12 Pd (6 at 3.15, 3 at 3.28 and 3 at 3.35 Å) and 4 Sr (3 at 3.51 and 1 at 3.77 Å)", "Pd1": "6 Pd at 2.75 Å and 6 Sr at 3.28 Å [icosahedron]", "Pd2": "5 Pd (1 at 2.75, 2 at 2.76 and 2 at 2.78 Å), 2 Au at 2.76 and 2.78 Å and 5 Sr (2 at 3.15, 1 at 3.35 and 2 at 3.58 Å) [icosahedron]", "Au": "6 Pd (3 at 2.76 and 3 at 2.78 Å), 3 Sr at 3.20 Å and 3 Au at 3.20 Å"}, "lowest_mixture_of_other_formulas": [{"formula": "SrPd2Au", "space_group": "R-3m", "share_of_atoms": 0.5, "formation_energy_eV_per_atom": -0.642, "structure_is_from": "Alexandria"}, {"formula": "Sr3Pd8Au", "space_group": "R-3m", "share_of_atoms": 0.5, "formation_energy_eV_per_atom": -0.575, "structure_is_by_analogy": true}], "energy_above_that_mixture_meV_per_atom": -2}, "notes_on_the_results": {"notes": ["The relaxed crystal is itself among the listed phases, one from Alexandria.", "No lower state came from starting with parallel spins."]}, "run_times": {"relaxation_and_ground_state": ["The learned potential PET-MAD, first guess at the structure, which DFT may not use (12 atoms): 9 s on 4 vCPUs (AMD EPYC).", "r²SCAN single point, 5 runs (12 atoms): from 12 s (49 k-points, spin-polarised) to 28 s (196 k-points, spin-polarised, light settings) on 4 vCPUs (AMD EPYC), summing to 99 s.", "r²SCAN relaxation (12 atoms, 196 k-points, 4 steps): 8 s on 16 vCPUs (AMD EPYC).", "r²SCAN single point with band energies (12 atoms, 196 k-points, bands at 98 k-points): 12 s on 16 vCPUs (AMD EPYC).", "r²SCAN single point with density of states (12 atoms, 108 k-points, 864-point k-mesh for the density of states): 11 s on 16 vCPUs (AMD EPYC).", "r²SCAN+SOC single point with density of states (12 atoms, 108 k-points, 864-point k-mesh for the density of states): 31 s on 16 vCPUs (AMD EPYC).", "Together these used 24 vCPU-minutes."]}}